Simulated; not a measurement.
{"case": "Ge in place of Si at the interface of CoSi₂(111) on Si(111), type B", "method": "The results below are calculated by density functional theory, and not measured. Each follows the name of its functional. The learned potential PET-MAD relaxed 174 starting structures. From its lowest, r²SCAN in our DFT code (PAW, 500 eV, Gaussian smearing of 0.1 eV) relaxed 9 to 0.02 eV/Å on a shifted 3×3 k-mesh, and gave the listed sites' values on 6×6. The slab has a dipole correction. Its two ends are held, at the distance that PET-MAD's relaxation or else the clean cell gave, unless r²SCAN's stress across it was over 0.3 GPa and so reset that. HSE06, also in our DFT code, ran on the whole cell at r²SCAN's structures. Its value is its difference from r²SCAN on 4×4, added to r²SCAN's. Taking that on 3×3 instead moves the energies and shifts that are given by up to 0.01 eV. For 4 of HSE06's sites our DFT code warned that a state with a gap or unpaired electrons might lie lower, which wasn't pursued. Band edges are the bulk crystal's in the same functional, placed in the cell by the potential at its atoms. For the lower density, only each region's lowest site, and any undistorted rival of a distorted one, were relaxed again by r²SCAN in a wider cell, with spin where they had it and values on 3×3. The meshes leave a change of under about 0.03 eV between the densities unresolved. A site has spin only where a moment is given. Nothing has spin–orbit coupling.", "check_against_measurements": "This method failed its check against measurements: r²SCAN missed 14 segregation and partition energies at silicides and germanides by 0.46 eV (root mean square), against 0.28 eV for guessing zero, though nearly all of those rest on one study each and about half weren't at equilibrium. Its shifts at the lowest site missed 22 measured changes in the effective barrier, mostly at unknown densities of dopant, by 0.26 eV, against 0.29 eV for guessing no change, and had the right sign for only 11 of the 15 that were 0.1 eV or more. No measurement tested the segregation energy from the semiconductor's interior, which site is lowest, the barriers themselves, or any value in HSE06 or at the lower density.", "numerical_checks": "In 24 cases at contacts, r²SCAN single points in VASP came within 0.08 eV of our DFT code's for one segregation energy each and any shift, and a finer k-mesh moved those by up to 0.04 eV. A longer search found no lower site for that energy but for a form of Se in Si that only a dense sheet can take. A slab thinner by a fifth moved four dopants' energies at one contact by up to 0.07 eV from the semiconductor's interior and 0.13 eV from the metal's.", "limits": "This is one ordered interface at 0 K, with one dopant atom in each cell. It has no steps, dislocations, vacancies, clusters or second phases, which can dominate a real sample, and nothing tests whether so much of the dopant would dissolve.", "interface": "Calculated figures here are r²SCAN's, unless another method is named. CoSi₂ (fluorite type, space group Fm-3m, with a = 5.32 Å before straining) is laid with its (111) face on Si(111), and its [−1 0 1] direction along the semiconductor's [1 0 −1]. The semiconductor has r²SCAN's own lattice, and the contact is strained to fit it, by +2.4% both along that direction and across it. That leaves it under a mean tension of 5.6 GPa, which a relaxed film lacks. That stress lowers a dopant's energy inside the contact by about 0.18 eV for each 5 Å³ that it adds, and does the opposite for one that shrinks the crystal. The Si ends in a plane of 4 Si. The next plane has 4 Si, and the one over it 4 Co. The bonds from the semiconductor to the contact, up to 1.2 times the sum of the covalent radii, are 4 Si–Co of 2.35 Å. In type B the silicide is turned by 180° about the normal. Each Co atom at the interface has eight Si neighbours. The slab has 29 Å of the semiconductor under 16 Å of the contact. The contact's far face is held on the strained crystal's sites, and is bare. Hydrogen closes every bond of the semiconductor's far face. The learned potential PET-MAD searched over where each crystal ends and how the two lie, with single atoms of Co and Si added or removed, and r²SCAN relaxed 5 of its lowest structures. The lowest of those was taken. Short anneals with that potential then found no lower arrangement of the same atoms. The search may have missed a lower structure, and kept only abrupt ones, so any mixing or further reaction of the two crystals is left out. The structure wasn't compared with a measured one.", "definitions": "The segregation energy is that of the cell with Ge on the lowest site found at the interface, less that with it on the lowest found in one side's interior, both in place of Si. It is negative where the dopant prefers the interface, which reaches from about 4.5 Å under the boundary to 2.9 Å over it. The boundary is the height at which Si, below, meets CoSi₂. The energies in sites count from that lowest site at the interface. Every cell is neutral and has one dopant, so in an interior too the dopants form a sheet. Its carriers can pass to the other side, 1 to 2 nm away, so that reference isn't a bulk crystal's at a set Fermi level. The shift is the doped cell's barrier for electrons less the clean cell's, from the electrostatic potential at the deep atoms of each side, so that it includes any band bending in the first 1 to 2 nm. The barrier for holes changes by as much the other way. A barrier lies between the Fermi level and a band edge of bulk Si, and is negative where the Fermi level is in that band. Ge was also tried in place of Co or as an interstitial, with DFT only where the potential put that near the lowest. Sites that replace different atoms are compared at the chemical potentials that the crystals Si and CoSi₂ set.", "warnings": ["In r²SCAN the fit leaves CoSi₂ under a mean tension of 5.6 GPa, which can move a misfitting dopant's energy there by tenths of an eV from a relaxed film's."], "dopant_density_in_1e14_per_cm2": 1.95, "segregation_energy_eV": {"from the interior of Si": {"r2SCAN": -0.05, "HSE06": -0.05}, "from the interior of CoSi₂": {"r2SCAN": -0.69, "HSE06": -0.61}}, "electron_barrier_shift_eV": {"r2SCAN": -0.02, "HSE06": -0.02}, "lowest_site_at_the_interface": {"relaxed_in": "r2SCAN", "place": "the second atomic layer of Si", "sort": "in place of Si", "height_over_the_boundary_A": -2.0, "neighbours": "4 Si at 2.38 to 2.44 Å", "replaces_atom": 71}, "partition_energy_eV": {"inside CoSi₂ less inside Si": {"r2SCAN": 0.64, "HSE06": 0.56}}, "barriers_eV": {"r2SCAN": {"clean": {"for electrons": 0.53, "for holes": 0.25}, "doped": {"for electrons": 0.51, "for holes": 0.27}}, "HSE06": {"clean": {"for electrons": 0.71, "for holes": 0.45}, "doped": {"for electrons": 0.69, "for holes": 0.47}}}, "at_a_lower_density_in_r2SCAN": {"dopant_density_in_1e14_per_cm2": 0.65, "segregation_energy_eV": {"from the interior of Si": -0.05, "from the interior of CoSi₂": -0.69}, "electron_barrier_shift_eV": -0.01, "neighbours_at_the_interface": "4 Si at 2.38 to 2.44 Å"}, "sites": [{"relaxed_in": "r2SCAN", "place": "the interior of Si", "sort": "in place of Si", "height_over_the_boundary_A": -14.5, "neighbours": "4 Si at 2.39 Å", "replaces_atom": 36, "counts_as_the_interface": false, "energy_eV": {"r2SCAN": 0.05, "HSE06": 0.05}}, {"relaxed_in": "r2SCAN", "place": "the sixth atomic layer of Si", "sort": "in place of Si", "height_over_the_boundary_A": -8.3, "neighbours": "4 Si at 2.39 Å", "replaces_atom": 40, "counts_as_the_interface": false, "energy_eV": {"r2SCAN": 0.05}}, {"relaxed_in": "r2SCAN", "place": "the third atomic layer of Si", "sort": "in place of Si", "height_over_the_boundary_A": -4.3, "neighbours": "4 Si at 2.38 to 2.39 Å", "replaces_atom": 70, "counts_as_the_interface": true, "energy_eV": {"r2SCAN": 0.05, "HSE06": 0.05}, "electron_barrier_shift_eV": {"r2SCAN": -0.01, "HSE06": -0.01}}, {"relaxed_in": "r2SCAN", "place": "the second atomic layer of Si", "sort": "in place of Si", "height_over_the_boundary_A": -2.0, "neighbours": "4 Si at 2.38 to 2.44 Å", "replaces_atom": 71, "counts_as_the_interface": true, "energy_eV": {"r2SCAN": 0.0, "HSE06": 0.0}, "electron_barrier_shift_eV": {"r2SCAN": -0.02, "HSE06": -0.02}}, {"relaxed_in": "r2SCAN", "place": "the first atomic layer of Si", "sort": "in place of Si", "height_over_the_boundary_A": -1.1, "neighbours": "3 Si at 2.43 Å and 1 Co at 2.46 Å", "replaces_atom": 72, "counts_as_the_interface": true, "energy_eV": {"r2SCAN": 0.11}, "electron_barrier_shift_eV": {"r2SCAN": -0.05}}, {"relaxed_in": "r2SCAN", "place": "the first atomic layer of CoSi₂", "sort": "in place of Si", "height_over_the_boundary_A": 0.8, "neighbours": "3 Co at 2.31 Å and 3 Si at 2.63 Å", "replaces_atom": 73, "counts_as_the_interface": true, "energy_eV": {"r2SCAN": 0.48}, "electron_barrier_shift_eV": {"r2SCAN": -0.02}}, {"relaxed_in": "r2SCAN", "place": "the interior of CoSi₂", "sort": "in place of Si", "height_over_the_boundary_A": 8.2, "neighbours": "4 Co at 2.35 to 2.36 Å", "replaces_atom": 115, "counts_as_the_interface": false, "energy_eV": {"r2SCAN": 0.69, "HSE06": 0.61}}], "change_in_an_electrons_potential_energy": {"about": "In r²SCAN, with the dopant on that lowest site: the median over the other atoms in slices of 4 Å, against the deep atoms of Si.", "height_over_the_boundary_A": [-30, -27, -22, -17, -14, -10, -6, -1, 2, 6, 10, 14, 17], "eV": [0.0, 0.0, 0.0, 0.0, 0.0, 0.0, 0.0, 0.0, 0.02, 0.02, 0.02, 0.02, 0.02]}, "structures": {"about": "Cartesian positions in Å, both relaxed in r²SCAN. The doped one has the lowest site at the interface, and began from PET-MAD's relaxed structure. Atoms count from 1.", "cell": [[7.6993, 0.0, 0.0], [-3.8496, 6.6678, 0.0], [0.0, 0.0, 61.9063]], "boundary_z": 38.22, "held_atoms": [1, 2, 8, 9, 15, 16, 22, 23, 29, 30, 31, 32, 120, 122, 123, 131, 133, 134, 142, 144, 145, 153, 155, 156], "clean": ["Si -1.916 3.330 7.995", "Si 0.008 4.442 8.755", "Si 0.011 4.439 11.109", "Si 1.936 5.550 11.895", "Si 1.938 5.548 14.251", "Si -3.836 6.660 15.037", "Si -3.834 6.658 17.394", "Si -3.840 6.665 7.995", "Si 1.934 1.108 8.755", "Si 1.936 1.105 11.109", "Si 3.861 2.217 11.895", "Si 3.863 2.215 14.251", "Si -1.911 3.326 15.037", "Si -1.909 3.324 17.394", "Si 1.934 3.331 7.996", "Si 3.859 4.442 8.755", "Si 3.861 4.439 11.109", "Si -1.913 5.550 11.895", "Si -1.911 5.548 14.252", "Si 0.013 6.660 15.037", "Si 0.015 6.658 17.394", "Si 0.009 6.664 7.995", "Si 5.783 1.107 8.755", "Si 5.786 1.105 11.109", "Si 0.011 2.217 11.895", "Si 0.013 2.215 14.251", "Si 1.938 3.326 15.037", "Si 1.940 3.324 17.394", "H -1.917 3.331 6.500", "H -3.843 6.665 6.500", "H 1.934 3.329 6.501", "H 0.007 6.664 6.500", "Si 1.940 1.101 18.180", "Si 1.942 1.100 20.537", "Si 3.867 2.211 21.322", "Si 3.869 2.209 23.679", "Si -1.906 3.320 24.465", "Si -1.904 3.319 26.822", "Si 0.021 4.430 27.608", "Si 0.022 4.428 29.965", "Si 1.947 5.540 30.750", "Si 0.015 4.435 18.180", "Si 0.017 4.433 20.537", "Si 1.942 5.545 21.322", "Si 1.944 5.543 23.679", "Si -3.831 6.654 24.465", "Si -3.828 6.652 26.822", "Si 1.946 1.096 27.608", "Si 1.947 1.094 29.965", "Si 3.872 2.206 30.750", "Si 5.790 1.101 18.180", "Si 5.792 1.100 20.537", "Si 0.017 2.211 21.322", "Si 0.019 2.209 23.679", "Si 1.944 3.320 24.465", "Si 1.946 3.319 26.822", "Si 3.870 4.430 27.608", "Si 3.872 4.428 29.965", "Si -1.903 5.540 30.750", "Si 3.865 4.435 18.180", "Si 3.867 4.434 20.537", "Si -1.908 5.545 21.322", "Si -1.906 5.543 23.679", "Si 0.019 6.654 24.465", "Si 0.021 6.652 26.822", "Si 5.795 1.096 27.608", "Si 5.797 1.095 29.965", "Si 0.022 2.206 30.750", "Si 1.948 5.539 33.107", "Si -3.827 6.650 33.893", "Si -3.823 6.648 36.241", "Si 1.951 1.092 37.137", "Si 0.019 2.199 39.100", "Si 0.023 2.205 33.107", "Si 1.948 3.316 33.893", "Si 1.952 3.315 36.241", "Si 3.876 4.426 37.137", "Si 1.944 5.532 39.100", "Co 5.794 1.087 39.485", "Si 5.798 1.085 41.914", "Si 1.945 3.310 40.379", "Co 0.021 6.643 42.619", "Si -0.001 6.655 44.929", "Si 0.017 2.200 43.371", "Co 0.020 4.421 39.484", "Si 0.024 4.419 41.914", "Si 3.870 6.644 40.379", "Co 5.795 3.309 42.619", "Si 5.773 3.321 44.929", "Si 1.941 5.534 43.371", "Si -1.902 5.538 33.108", "Si 0.023 6.650 33.893", "Si 0.027 6.648 36.241", "Si 5.801 1.092 37.138", "Si 3.869 2.199 39.100", "Si 3.873 2.205 33.107", "Si -1.902 3.316 33.893", "Si -1.898 3.314 36.241", "Si 0.026 4.426 37.137", "Si -1.905 5.532 39.100", "Co 1.944 1.087 39.484", "Si 1.949 1.085 41.914", "Si 5.795 3.310 40.379", "Co 3.870 6.643 42.619", "Si 3.849 6.655 44.929", "Si 3.866 2.200 43.371", "Co 3.869 4.421 39.485", "Si 3.874 4.419 41.914", "Si 0.020 6.644 40.379", "Co 1.946 3.309 42.619", "Si 1.924 3.321 44.929", "Si -1.908 5.534 43.371", "Co -1.926 5.544 45.662", "Si -1.922 5.541 47.957", "Si 5.772 1.100 46.368", "Co 3.847 4.433 48.674", "Si 3.862 4.424 50.980", "Si -0.007 6.658 49.381", "Co 1.934 3.315 51.678", "Si 1.925 3.321 53.972", "Si -1.920 5.540 52.421", "Co 0.000 2.209 54.689", "Si 3.850 4.431 55.406", "Co -0.001 2.210 45.662", "Si 0.003 2.207 47.957", "Si 3.847 4.434 46.368", "Co 5.772 1.099 48.674", "Si 5.787 1.091 50.980", "Si 1.918 3.324 49.381", "Co 0.009 6.649 51.678", "Si 0.000 6.654 53.972", "Si 0.004 2.206 52.421", "Co -1.925 5.543 54.689", "Si 5.774 1.097 55.406", "Co 1.924 5.544 45.662", "Si 1.928 5.541 47.957", "Si 1.922 1.100 46.368", "Co -0.003 4.433 48.674", "Si 0.012 4.424 50.980", "Si 3.843 6.658 49.381", "Co 5.783 3.315 51.678", "Si 5.774 3.321 53.972", "Si 1.929 5.540 52.421", "Co 3.850 2.209 54.689", "Si 0.000 4.431 55.406", "Co 3.848 2.210 45.662", "Si 3.853 2.207 47.957", "Si -0.003 4.434 46.368", "Co 1.922 1.099 48.674", "Si 1.937 1.091 50.980", "Si 5.768 3.324 49.381", "Co 3.858 6.649 51.678", "Si 3.850 6.654 53.972", "Si 3.854 2.206 52.421", "Co 1.925 5.543 54.689", "Si 1.925 1.097 55.406"], "doped": ["Si -1.916 3.330 7.956", "Si 0.008 4.442 8.716", "Si 0.011 4.439 11.071", "Si 1.936 5.550 11.859", "Si 1.937 5.548 14.216", "Si -3.837 6.659 15.002", "Si -3.836 6.657 17.360", "Si -3.840 6.665 7.957", "Si 1.934 1.108 8.716", "Si 1.936 1.105 11.071", "Si 3.860 2.216 11.859", "Si 3.862 2.214 14.216", "Si -1.912 3.325 15.002", "Si -1.911 3.324 17.360", "Si 1.934 3.331 7.957", "Si 3.859 4.442 8.716", "Si 3.861 4.439 11.071", "Si -1.914 5.550 11.859", "Si -1.912 5.548 14.216", "Si 0.012 6.659 15.003", "Si 0.014 6.657 17.361", "Si 0.009 6.664 7.956", "Si 5.783 1.107 8.716", "Si 5.785 1.105 11.071", "Si 0.011 2.216 11.858", "Si 0.012 2.214 14.216", "Si 1.937 3.325 15.003", "Si 1.939 3.324 17.360", "H -1.917 3.331 6.462", "H -3.843 6.665 6.462", "H 1.934 3.329 6.462", "H 0.007 6.664 6.461", "Si 1.939 1.101 18.147", "Si 1.940 1.099 20.505", "Si 3.865 2.210 21.290", "Si 3.867 2.209 23.648", "Si -1.909 3.319 24.435", "Si -1.907 3.317 26.793", "Si 0.018 4.429 27.574", "Si 0.021 4.428 29.929", "Si 1.942 5.537 30.722", "Si 0.014 4.435 18.147", "Si 0.016 4.433 20.505", "Si 1.940 5.544 21.292", "Si 1.942 5.542 23.650", "Si -3.833 6.653 24.437", "Si -3.832 6.651 26.795", "Si 1.943 1.095 27.581", "Si 1.945 1.093 29.940", "Si 3.869 2.204 30.728", "Si 5.788 1.101 18.147", "Si 5.790 1.099 20.505", "Si 0.015 2.210 21.292", "Si 0.017 2.208 23.650", "Si 1.942 3.319 24.435", "Si 1.944 3.317 26.792", "Si 3.868 4.428 27.581", "Si 3.869 4.426 29.939", "Si -1.902 5.536 30.721", "Si 3.863 4.435 18.147", "Si 3.865 4.433 20.505", "Si -1.910 5.544 21.292", "Si -1.908 5.542 23.650", "Si 0.017 6.654 24.434", "Si 0.018 6.653 26.792", "Si 5.792 1.095 27.581", "Si 5.794 1.093 29.940", "Si 0.020 2.209 30.720", "Si 1.940 5.533 33.080", "Si -3.828 6.648 33.831", "Ge -3.825 6.645 36.215", "Si 1.975 1.102 37.144", "Si 0.024 2.199 39.096", "Si 0.021 2.210 33.078", "Si 1.947 3.313 33.878", "Si 1.950 3.310 36.230", "Si 3.874 4.393 37.144", "Si 1.949 5.533 39.096", "Co 5.799 1.087 39.482", "Si 5.803 1.085 41.912", "Si 1.951 3.310 40.376", "Co 0.025 6.643 42.617", "Si 0.004 6.655 44.927", "Si 0.021 2.201 43.369", "Co 0.025 4.422 39.478", "Si 0.029 4.419 41.911", "Si 3.874 6.644 40.375", "Co 5.800 3.310 42.616", "Si 5.778 3.321 44.927", "Si 1.946 5.535 43.370", "Si -1.898 5.532 33.079", "Si 0.021 6.649 33.877", "Si 0.026 6.645 36.229", "Si 5.774 1.105 37.145", "Si 3.874 2.199 39.086", "Si 3.871 2.203 33.088", "Si -1.905 3.313 33.878", "Si -1.900 3.312 36.230", "Si 0.026 4.423 37.130", "Si -1.900 5.533 39.097", "Co 1.949 1.088 39.482", "Si 1.954 1.085 41.912", "Si 5.798 3.310 40.376", "Co 3.875 6.643 42.616", "Si 3.854 6.655 44.927", "Si 3.870 2.201 43.370", "Co 3.874 4.422 39.481", "Si 3.878 4.419 41.911", "Si 0.025 6.645 40.376", "Co 1.950 3.310 42.616", "Si 1.929 3.321 44.927", "Si -1.904 5.535 43.370", "Co -1.921 5.544 45.660", "Si -1.918 5.542 47.955", "Si 5.776 1.100 46.367", "Co 3.851 4.434 48.673", "Si 3.863 4.425 50.979", "Si -0.003 6.658 49.380", "Co 1.935 3.316 51.678", "Si 1.925 3.321 53.972", "Si -1.919 5.541 52.421", "Co 0.000 2.209 54.689", "Si 3.850 4.431 55.406", "Co 0.004 2.210 45.660", "Si 0.007 2.208 47.955", "Si 3.852 4.434 46.367", "Co 5.775 1.100 48.673", "Si 5.788 1.091 50.979", "Si 1.922 3.325 49.380", "Co 0.010 6.650 51.678", "Si 0.000 6.654 53.972", "Si 0.005 2.207 52.421", "Co -1.925 5.543 54.689", "Si 5.774 1.098 55.406", "Co 1.929 5.544 45.660", "Si 1.932 5.542 47.955", "Si 1.927 1.100 46.367", "Co 0.001 4.433 48.673", "Si 0.014 4.425 50.979", "Si 3.847 6.658 49.380", "Co 5.784 3.316 51.678", "Si 5.774 3.321 53.972", "Si 1.930 5.541 52.421", "Co 3.850 2.209 54.689", "Si 0.000 4.431 55.406", "Co 3.854 2.210 45.660", "Si 3.856 2.208 47.955", "Si 0.002 4.434 46.367", "Co 1.926 1.100 48.673", "Si 1.938 1.091 50.979", "Si 5.771 3.325 49.380", "Co 3.859 6.650 51.678", "Si 3.850 6.654 53.972", "Si 3.855 2.207 52.421", "Co 1.925 5.543 54.689", "Si 1.925 1.098 55.406"]}, "run_times": ["r²SCAN relaxation in our DFT code, 10 runs (156 atoms): 169 to 269 s each on 16 vCPUs (AMD EPYC).", "search of the dopant's sites with the learned potential PET-MAD (156 atoms): 671 s on 16 vCPUs (AMD EPYC).", "r²SCAN single point in our DFT code, 23 runs (2 to 156 atoms): 3 to 624 s each on 16 vCPUs (AMD EPYC).", "HSE06 single point in our DFT code, 10 runs (156 atoms): 216 to 775 s each on 32 vCPUs (AMD EPYC).", "r²SCAN relaxation in our DFT code, 4 runs (468 atoms): 706 to 1,116 s each on 32 vCPUs (AMD EPYC).", "r²SCAN single point in our DFT code, 4 runs (468 atoms): 395 to 837 s each on 32 vCPUs (AMD EPYC).", "r²SCAN band edges of a bulk crystal in our DFT code, 2 runs (2 atoms): 5 s each on 16 vCPUs (AMD EPYC).", "HSE06 band edges of a bulk crystal in our DFT code (2 atoms): 7 s on 16 vCPUs (AMD EPYC)."]}